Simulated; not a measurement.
{"formula": "NiVF6", "space_group": "P-1", "property": "infrared spectrum", "method": {"name": "r²SCAN+U (U = 2.4 eV on Ni and 1 eV on V), from the harmonic vibrations at Γ and the Born charges, with those charges from Berry phases, and with the electronic permittivity in HSE06", "program": "dft", "known_error": "In our tests of r²SCAN on 200 measured infrared and Raman lines of 41 crystals, half of the frequencies were within 1.6% and nine in ten within 7%, soft ones worst, but no intensity was compared with a measurement; none of those tests was on a magnet."}, "notes": ["In our tests HSE06's electronic permittivity was 5% below the measured one in MnO, and 7 to 25% below PBEsol+U's in four oxides.", "By symmetry, the optical modes are 9Ag, seen in Raman spectra alone; and 12Au, seen in infrared spectra alone.", "Only a few kinds of bond are examined in naming a mode's motion, so it may also stretch others.", "The lines are at their harmonic, transverse frequencies. Stability away from Γ wasn't calculated. Intensities are areas, averaged over directions and for a mole of the formula as it's written. A relative one has the largest as 100, and is null where symmetry forbids the line. Only the main shares of the kinetic energy are given.", "The remaining notes are on the crystal's structure and ground state.", "The crystal's structure is within 0.1 Å of space group R-3.", "In our tests on five chlorides and bromides, the gap in r²SCAN with a U was up to 1.5 eV too narrow. We have tested no fluoride, whose gap may be several eV too narrow.", "r²SCAN+U can choose the wrong magnetic order, or give one to a crystal that really has none.", "With a U, an order of the d orbitals can distort a crystal far more than it really does."], "caution": "Some of these results are doubtful; see the notes after them.", "values": {"infrared_active_lines": 12, "strongest_line_cm-1": 572, "its_intensity_km_per_mol": 999, "total_intensity_km_per_mol": 3529, "highest_polar_longitudinal_frequency_cm-1": 738, "lines": [{"frequency_cm-1": 125, "symmetry": "Ag", "relative_intensity": null, "raman_active": true, "kinetic_energy": "F 100%"}, {"frequency_cm-1": 132, "symmetry": "Ag", "relative_intensity": null, "raman_active": true, "kinetic_energy": "F 100%"}, {"frequency_cm-1": 178, "symmetry": "Au", "relative_intensity": 9, "raman_active": false, "kinetic_energy": "F 85%"}, {"frequency_cm-1": 183, "symmetry": "Au", "relative_intensity": 3, "raman_active": false, "kinetic_energy": "F 93%"}, {"frequency_cm-1": 202, "symmetry": "Au", "relative_intensity": 7, "raman_active": false, "kinetic_energy": "F 67%, Ni 31%"}, {"frequency_cm-1": 215, "symmetry": "Ag", "relative_intensity": null, "raman_active": true, "kinetic_energy": "F 100%"}, {"frequency_cm-1": 236, "symmetry": "Au", "relative_intensity": 12, "raman_active": false, "kinetic_energy": "Ni 45%, F 42%"}, {"frequency_cm-1": 242, "symmetry": "Au", "relative_intensity": 10, "raman_active": false, "kinetic_energy": "F 45%, Ni 39%, V 16%"}, {"frequency_cm-1": 269, "symmetry": "Au", "relative_intensity": 12, "raman_active": false, "kinetic_energy": "F 74%"}, {"frequency_cm-1": 291, "symmetry": "Ag", "relative_intensity": null, "raman_active": true, "kinetic_energy": "F 100%"}, {"frequency_cm-1": 303, "symmetry": "Ag", "relative_intensity": null, "raman_active": true, "kinetic_energy": "F 100%"}, {"frequency_cm-1": 317, "symmetry": "Ag", "relative_intensity": null, "raman_active": true, "kinetic_energy": "F 100%"}, {"frequency_cm-1": 338, "symmetry": "Ag", "relative_intensity": null, "raman_active": true, "kinetic_energy": "F 100%"}, {"frequency_cm-1": 355, "symmetry": "Au", "relative_intensity": 4, "raman_active": false, "kinetic_energy": "F 42%, Ni 29%, V 29%"}, {"frequency_cm-1": 364, "symmetry": "Au", "relative_intensity": 9, "raman_active": false, "kinetic_energy": "F 52%, V 27%, Ni 21%"}, {"frequency_cm-1": 392, "symmetry": "Au", "relative_intensity": 7, "raman_active": false, "kinetic_energy": "F 52%, V 24%, Ni 24%"}, {"frequency_cm-1": 498, "symmetry": "Ag", "relative_intensity": null, "raman_active": true, "kinetic_energy": "F 100%", "motion": "stretches V–F"}, {"frequency_cm-1": 548, "symmetry": "Au", "relative_intensity": 92, "raman_active": false, "kinetic_energy": "F 67%, V 33%", "motion": "stretches V–F"}, {"frequency_cm-1": 554, "symmetry": "Au", "relative_intensity": 89, "raman_active": false, "kinetic_energy": "F 66%, V 34%", "motion": "stretches V–F"}, {"frequency_cm-1": 572, "symmetry": "Au", "relative_intensity": 100, "raman_active": false, "kinetic_energy": "F 62%, V 38%", "motion": "stretches V–F"}, {"frequency_cm-1": 648, "symmetry": "Ag", "relative_intensity": null, "raman_active": true, "kinetic_energy": "F 100%", "motion": "stretches V–F"}]}, "structure": {"cell": {"a": 4.961, "b": 4.977, "c": 5.298, "alpha": 89.74, "beta": 62.12, "gamma": 60.35}, "sites": [["Ni", "1a", 0, 0, 0], ["V", "1g", 0, 0.5, 0.5], ["F", "2i", 0.1201, 0.141, 0.2649], ["F", "2i", 0.1266, 0.2608, 0.7432], ["F", "2i", 0.4791, 0.3783, 0.2542]], "relaxed_in": "r²SCAN+U (U = 2.4 eV on Ni and 1 eV on V)", "starting_structure": "a calculated one, made by putting other elements into a structure from the Materials Project or the Crystallography Open Database and relaxing it with the learned potential PET-OMat"}, "ground_state": {"method": "r²SCAN+U", "program": "dft", "energy_above_hull_meV_per_atom": 0, "magnetic_order": "antiferromagnetic"}, "notes_on_the_results": {"notes": ["The second strongest line, at 548 cm⁻¹, is 92% as strong as the strongest, so a small error could make them change places.", "The Born charges, as means over directions and each element's atoms, are 2.47 for Ni, 4.66 for V and −1.19 for F. A line's dipole needn't follow from the mean Born charges, since their principal values run from −2.44 to −0.53 for F.", "The remaining notes are on the crystal's structure and ground state.", "The crystal's relaxation began in space group R-3 with 8 atoms in the primitive cell, and didn't keep that symmetry."]}, "run_times": {"this_property": ["r²SCAN+U finite-difference Γ-point phonons with their ground state (16 atoms, 120 k-points, spin-polarised): 14 min on 16 vCPUs (AMD EPYC).", "r²SCAN+U single point with Berry-phase polarisation, 25 runs (16 atoms, 280 k-points, spin-polarised): 26 to 76 s each on 16 vCPUs (AMD EPYC), summing to 23 min.", "HSE06 single point (16 atoms, 48 k-points, spin-polarised): 8.6 min on 16 vCPUs (AMD EPYC).", "HSE06 DFPT permittivity and Born charges with their ground state (16 atoms, 48 k-points, further k-points of its own for the field's response, spin-polarised): 4.2 min on 32 vCPUs (AMD EPYC).", "Together these used 14 vCPU-hours."]}}